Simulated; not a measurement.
{"subject": "Diffusion of Pb along the (10-12)[1-210] symmetric tilt boundary of Ru (hcp)", "series": ["Solutes and the host's own atoms diffusing along the (10-12)[1-210] symmetric tilt boundary of Ru (hcp), in which the moving element changes", "Diffusion of Pb along grain boundaries of Ru (hcp), in which the boundary changes", "Diffusion of Pb along the (10-12)[1-210] symmetric tilt boundary of metals, in which the host changes"], "method": "Plane-wave PAW r²SCAN, at a cutoff of 450 eV, with no spin–orbit coupling, zero-point energy, tunnelling or entropy. The periodic cell has 128 sites and one defect, 8.3 Å from its images. Its size is fixed, as are the atoms at its second boundary, 12.7 Å away. The perfect crystal's cell has 96 sites, and meshes that are about as dense. A learned potential proposed the defect's forms and the hops between them, some of several atoms at once, within about 4.5 Å of the boundary. An optimiser of ours then relaxed on r²SCAN's forces the forms that might be lowest, and the forms and saddles of the lowest routes, aiming at 0.03 eV/Å, on 6 k-points and with a Gaussian smearing of 0.25 eV. Those runs had no spin. It passed by those of the host's hops that the potential, corrected by the case's DFT results, put about 0.3 eV or more under their route's top. Hops in which atoms pass from site to site in a ring round the cell were left out. Each relaxed hop was traced from end to end, in steps that move no atom by more than about 1 Å, so a short one may have no points but its ends and its top. No frequencies were calculated. Each energy is a single point on 36 k-points, with a search for lower electronic states, extrapolated from a smearing of 0.15 eV. There the program solves a few k-points and interpolates to the rest, and the search's trials take a coarser mesh. The other methods are such single points on r²SCAN's deciding structures, on 36 k-points, scaled to their own volume of Ru: PBEsol (360 eV, lengths × 0.9954) and RPBE (360 eV, lengths × 1.0116). Lengths, charges and moments are r²SCAN's. A route is a chain of hops that carries Pb on without end, at least partly along the named direction, and its migration barrier is its highest point over that defect's lowest form. A guest and its vacancy or extra atom travel together, within about half the cell's width, so routes on which they part are left out. Each activation energy counts from the lowest state in its own cell, so where the boundary binds the mover it can have a higher one than the crystal and still carry more. An activation energy adds the cost of forming that defect from the lowest state of Pb in the same cell, with the host's atoms taken from or given to the perfect crystal.", "known_errors": "In random cases without a gap, a second search, twice as hard and on another potential, changed the easiest direction's value by 0.03 eV on average (2% of the mean value), and by over 0.1 eV in 4 of 32, and the other direction's by 0.02 eV on average (1% of the mean value), and by over 0.1 eV in 3 of 32. In tests, mostly of metals' grain boundaries, a new search in a cell of about twice the area changed the easiest direction's value by 0.15 eV on average (8% of the mean value), and by over 0.1 eV in 7 of 12, and the other direction's by 0.13 eV on average (6% of the mean value), and by over 0.1 eV in 3 of 11. One ordered boundary or interface at 0 K isn't a real one, which is more disordered and has many routes.", "lab_check": "This sort missed its lab check, of activation energies in metals. Differences between guests in one metal were off by 0.41 eV, or 148% of their measured size. Differences between metals' self-diffusion were off by 0.50 eV, or 54% of their measured size. Most guests' measurements are of the triple product, which includes segregation, and were compared with the route's top over the guest in the perfect crystal. The median of three of our higher-energy boundaries stood for a polycrystal. Each was taken in its easiest direction, though a real polycrystal needs the harder ones too.", "clean_boundary": {"method": "r²SCAN", "crystal": "hcp", "disorientation_deg": 84.59, "energy_J_m2": 0.97, "excess_volume_A": 0.09, "work_of_separation_J_m2": 5.69, "roomiest_hole_radius_A": 1.89, "roomiest_hole_radius_in_the_bulk_A": 1.89, "repeat_in_coincidence_cells": 1, "found_by": "A search of 2,447 trials on interatomic potentials, ranked by the learned PET-MAD, varied the grains' slide, the boundary's number of atoms and its repeat, at the crystal's composition. r²SCAN relaxed the lowest candidates, and this is the lowest of those that ended soundly, or the simplest that ties with it."}, "in_the_perfect_crystal": [{"defect": "Pb on a site", "searched": {"PET-MAD": {"starts": 5, "forms": 1}, "r²SCAN": {"forms": 1}}, "forms": [{"form": "A", "Pb": {"neighbours_A": {"Ru": [2.74, 2.74, 2.74, 2.74, 2.74, 2.74, 2.78, 2.78, 2.78, 2.78, 2.78, 2.78]}, "next_atom_beyond_those_A": 3.78, "Voronoi_volume_A3": 14.9, "from_the_nearest_Ru_site_A": 0.0, "Bader_charge_e": 0.35}, "over_the_lowest_form_eV": {"r²SCAN": 0.0}}], "lowest_form_over_the_lowest_state_of_Pb_here_eV": {"r²SCAN": 0.0, "PBEsol": 0.0, "RPBE": 0.0}}, {"defect": "Pb in place of Ru, with one Ru vacancy", "searched": {"PET-MAD": {"starts": 40, "forms": 11, "paths": 35}, "r²SCAN": {"forms": 3, "paths": 3, "further_tops_looked_at": 2}}, "forms": [{"form": "A", "Pb": {"neighbours_A": {"Ru": [2.67, 2.67, 2.7, 2.7, 2.78, 2.78, 2.8, 2.87, 2.87, 2.87, 2.87]}, "next_atom_beyond_those_A": 3.64, "Voronoi_volume_A3": 16.6, "from_the_nearest_Ru_site_A": 0.22, "Bader_charge_e": 0.34}, "emptiest_Ru_site_before_it_was_emptied": {"neighbours_A": {"Ru": [2.64, 2.64, 2.64, 2.64, 2.64, 2.64, 2.7, 2.7, 2.7, 2.7, 2.7, 2.7]}, "next_atom_beyond_those_A": 3.78, "Voronoi_volume_A3": 13.5}, "nearest_atom_to_that_site_now_A": 2.42, "Pb_to_that_A": 2.42, "over_the_lowest_form_eV": {"r²SCAN": 0.0}}, {"form": "B", "Pb": {"neighbours_A": {"Ru": [2.69, 2.69, 2.71, 2.73, 2.73, 2.73, 2.81, 2.81, 2.85, 2.85, 2.97]}, "next_atom_beyond_those_A": 3.64, "Voronoi_volume_A3": 16.5, "from_the_nearest_Ru_site_A": 0.19, "Bader_charge_e": 0.32}, "emptiest_Ru_site_before_it_was_emptied": {"neighbours_A": {"Ru": [2.64, 2.64, 2.64, 2.64, 2.64, 2.64, 2.7, 2.7, 2.7, 2.7, 2.7, 2.7]}, "next_atom_beyond_those_A": 3.78, "Voronoi_volume_A3": 13.5}, "nearest_atom_to_that_site_now_A": 2.52, "Pb_to_that_A": 2.52, "over_the_lowest_form_eV": {"r²SCAN": 0.1}}, {"form": "C", "Pb": {"neighbours_A": {"Ru": [2.73, 2.74, 2.74, 2.74, 2.74, 2.75, 2.78, 2.78, 2.78, 2.79, 2.79, 2.82]}, "next_atom_beyond_those_A": 3.76, "Voronoi_volume_A3": 14.9, "from_the_nearest_Ru_site_A": 0.01, "Bader_charge_e": 0.35}, "emptiest_Ru_site_before_it_was_emptied": {"neighbours_A": {"Ru": [2.64, 2.64, 2.64, 2.64, 2.64, 2.64, 2.7, 2.7, 2.7, 2.7, 2.7, 2.7]}, "next_atom_beyond_those_A": 3.78, "Voronoi_volume_A3": 13.5}, "nearest_atom_to_that_site_now_A": 2.52, "Pb_to_that_A": 4.64, "over_the_lowest_form_eV": {"r²SCAN": 0.74}}], "lowest_form_over_the_lowest_state_of_Pb_here_eV": {"r²SCAN": 2.02, "PBEsol": 2.22, "RPBE": 1.89}, "main_hops": [{"hop": 1, "between_forms": ["A", "A"], "atoms_that_move_A": [["Pb", 2.21]], "Pb_at_the_top": {"neighbours_A": {"Ru": [2.54, 2.54, 2.54, 2.54]}, "next_atom_beyond_those_A": 3.03, "Voronoi_volume_A3": 18.4, "Bader_charge_e": 0.46}, "top_over_its_two_ends_eV": {"r²SCAN": [0.72, 0.72]}, "top_over_the_lowest_form_eV": {"r²SCAN": 0.72}}, {"hop": 2, "between_forms": ["B", "C"], "atoms_that_move_A": [["Ru", 2.5]], "Ru_at_the_top": {"neighbours_A": {"Ru": [2.44, 2.44, 2.45, 2.49]}, "next_atom_beyond_those_A": 2.93, "Voronoi_volume_A3": 17.3, "Bader_charge_e": 0.06}, "top_over_its_two_ends_eV": {"r²SCAN": [2.46, 1.81]}, "top_over_the_lowest_form_eV": {"r²SCAN": 2.56}}], "lowest_route_in_any_direction": {"hops_in_a_repeat": 10, "repeat_A": 4.26, "highest_hop": 2, "migration_barrier_eV": {"r²SCAN": 2.56, "PBEsol": 2.64, "RPBE": 2.36}}}, {"defect": "Pb as an interstitial, or on a site beside an interstitial Ru atom", "not_calculated": "The learned potential put this defect's forms, and any routes that it found, over 1 eV above another's."}], "at_the_boundary": [{"defect": "Pb on a site", "searched": {"PET-MAD": {"starts": 22, "forms": 7}, "r²SCAN": {"forms": 2}}, "forms": [{"form": "A", "Pb": {"height_A": 0.0, "neighbours_A": {"Ru": [2.67, 2.76, 2.76, 2.8, 2.81, 2.81, 2.81, 3.0, 3.0, 3.0, 3.0, 3.02, 3.02]}, "next_atom_beyond_those_A": 3.73, "Voronoi_volume_A3": 16.3, "from_the_nearest_Ru_site_A": 0.01, "Bader_charge_e": 0.35}, "over_the_lowest_form_eV": {"r²SCAN": 0.0}}], "lowest_form_over_the_lowest_state_of_Pb_here_eV": {"r²SCAN": 0.0, "PBEsol": 0.0, "RPBE": 0.0}}, {"defect": "Pb in place of Ru, with one Ru vacancy", "searched": {"PET-MAD": {"starts": 122, "forms": 104, "paths": 333}, "r²SCAN": {"forms": 14, "paths": 13, "further_tops_looked_at": 9}}, "forms": [{"form": "A", "Pb": {"height_A": 0.0, "neighbours_A": {"Ru": [2.75, 2.75, 2.82, 2.82, 2.82, 2.82, 2.93, 2.93, 2.93, 2.93, 3.02, 3.03]}, "next_atom_beyond_those_A": 3.62, "Voronoi_volume_A3": 17.2, "from_the_nearest_Ru_site_A": 0.23, "Bader_charge_e": 0.33}, "emptiest_Ru_site_before_it_was_emptied": {"height_A": 0.0, "neighbours_A": {"Ru": [2.53, 2.53, 2.53, 2.53, 2.59, 2.64, 2.64, 2.64, 2.64, 2.7, 2.7]}, "next_atom_beyond_those_A": 3.55, "Voronoi_volume_A3": 12.9}, "nearest_atom_to_that_site_now_A": 2.36, "Pb_to_that_A": 2.36, "over_the_lowest_form_eV": {"r²SCAN": 0.0}}, {"form": "B", "Pb": {"height_A": 0.0, "neighbours_A": {"Ru": [2.66, 2.77, 2.78, 2.8, 2.8, 2.82, 2.82, 2.96, 2.97, 2.97, 2.97, 3.0, 3.0]}, "next_atom_beyond_those_A": 3.75, "Voronoi_volume_A3": 16.2, "from_the_nearest_Ru_site_A": 0.03, "Bader_charge_e": 0.33}, "emptiest_Ru_site_before_it_was_emptied": {"height_A": 0.0, "neighbours_A": {"Ru": [2.53, 2.53, 2.53, 2.53, 2.59, 2.64, 2.64, 2.64, 2.64, 2.7, 2.7]}, "next_atom_beyond_those_A": 3.55, "Voronoi_volume_A3": 12.9}, "nearest_atom_to_that_site_now_A": 2.42, "Pb_to_that_A": 3.72, "over_the_lowest_form_eV": {"r²SCAN": 0.8}}, {"form": "C", "Pb": {"height_A": 0.0, "neighbours_A": {"Ru": [2.66, 2.73, 2.73, 2.91, 2.91, 2.92, 2.92, 3.01, 3.01, 3.02, 3.13, 3.13]}, "next_atom_beyond_those_A": 3.5, "Voronoi_volume_A3": 18.7, "from_the_nearest_Ru_site_A": 0.27, "Bader_charge_e": 0.36}, "emptiest_Ru_site_before_it_was_emptied": {"height_A": 0.0, "neighbours_A": {"Ru": [2.59, 2.67, 2.67, 2.67, 2.67, 2.7, 2.7, 2.93, 2.93, 2.93, 2.93, 2.94, 2.94]}, "next_atom_beyond_those_A": 3.74, "Voronoi_volume_A3": 14.8}, "nearest_atom_to_that_site_now_A": 2.43, "Pb_to_that_A": 2.43, "over_the_lowest_form_eV": {"r²SCAN": 1.1}}, {"form": "D", "Pb": {"height_A": 1.35, "neighbours_A": {"Ru": [2.7, 2.7, 2.72, 2.72, 2.76, 2.77, 2.77, 2.79, 2.79, 2.84, 2.84]}, "next_atom_beyond_those_A": 3.66, "Voronoi_volume_A3": 15.7, "from_the_nearest_Ru_site_A": 0.04, "Bader_charge_e": 0.28}, "emptiest_Ru_site_before_it_was_emptied": {"height_A": 1.95, "neighbours_A": {"Ru": [2.53, 2.53, 2.59, 2.6, 2.6, 2.67, 2.67, 2.7, 2.7, 2.81, 2.93, 2.93]}, "next_atom_beyond_those_A": 3.66, "Voronoi_volume_A3": 13.6}, "nearest_atom_to_that_site_now_A": 2.5, "Pb_to_that_A": 2.8, "over_the_lowest_form_eV": {"r²SCAN": 1.64}}, {"form": "E", "Pb": {"height_A": 1.91, "neighbours_A": {"Ru": [2.62, 2.62, 2.71, 2.71, 2.72, 2.76, 2.77, 2.77, 2.77, 2.99, 2.99]}, "next_atom_beyond_those_A": 3.59, "Voronoi_volume_A3": 15.8, "from_the_nearest_Ru_site_A": 0.04, "Bader_charge_e": 0.28}, "emptiest_Ru_site_before_it_was_emptied": {"height_A": 1.31, "neighbours_A": {"Ru": [2.62, 2.64, 2.64, 2.65, 2.65, 2.67, 2.67, 2.7, 2.7, 2.71, 2.71, 2.81]}, "next_atom_beyond_those_A": 3.66, "Voronoi_volume_A3": 13.6}, "nearest_atom_to_that_site_now_A": 2.62, "Pb_to_that_A": 2.8, "over_the_lowest_form_eV": {"r²SCAN": 2.02}}, {"form": "F", "Pb": {"height_A": 1.84, "neighbours_A": {"Ru": [2.61, 2.64, 2.64, 2.66, 2.74, 2.77, 2.8, 2.9, 2.9, 2.93, 3.08]}, "next_atom_beyond_those_A": 3.43, "Voronoi_volume_A3": 16.4, "from_the_nearest_Ru_site_A": 0.23, "Bader_charge_e": 0.32}, "emptiest_Ru_site_before_it_was_emptied": {"height_A": 0.0, "neighbours_A": {"Ru": [2.59, 2.67, 2.67, 2.67, 2.67, 2.7, 2.7, 2.93, 2.93, 2.93, 2.93, 2.94, 2.94]}, "next_atom_beyond_those_A": 3.74, "Voronoi_volume_A3": 14.8}, "nearest_atom_to_that_site_now_A": 2.6, "Pb_to_that_A": 2.72, "over_the_lowest_form_eV": {"r²SCAN": 2.14}}, {"form": "G", "Pb": {"height_A": 1.91, "neighbours_A": {"Ru": [2.63, 2.63, 2.67, 2.67, 2.72, 2.76, 2.77, 2.8, 2.82, 2.99, 3.01, 3.04]}, "next_atom_beyond_those_A": 3.54, "Voronoi_volume_A3": 15.2, "from_the_nearest_Ru_site_A": 0.09, "Bader_charge_e": 0.33}, "emptiest_Ru_site_before_it_was_emptied": {"height_A": 0.0, "neighbours_A": {"Ru": [2.59, 2.67, 2.67, 2.67, 2.67, 2.7, 2.7, 2.93, 2.93, 2.93, 2.93, 2.94, 2.94]}, "next_atom_beyond_those_A": 3.74, "Voronoi_volume_A3": 14.8}, "nearest_atom_to_that_site_now_A": 2.51, "Pb_to_that_A": 4.77, "over_the_lowest_form_eV": {"r²SCAN": 2.5}}], "lowest_form_over_the_lowest_state_of_Pb_here_eV": {"r²SCAN": 0.74, "PBEsol": 0.88, "RPBE": 0.73}, "main_hops": [{"hop": 1, "between_forms": ["C", "C"], "atoms_that_move_A": [["Pb", 2.16]], "Pb_at_the_top": {"height_A": 0.0, "neighbours_A": {"Ru": [2.62, 2.62, 2.69, 2.69, 2.84, 2.85]}, "next_atom_beyond_those_A": 3.29, "Voronoi_volume_A3": 20.1, "Bader_charge_e": 0.46}, "top_over_its_two_ends_eV": {"r²SCAN": [0.29, 0.29]}, "top_over_the_lowest_form_eV": {"r²SCAN": 1.39}}, {"hop": 2, "between_forms": ["B", "one that isn't listed"], "atoms_that_move_A": [["Ru", 2.29]], "Ru_at_the_top": {"height_A": 1.01, "neighbours_A": {"Ru": [2.38, 2.45, 2.5, 2.58, 2.75, 2.78, 2.99]}, "next_atom_beyond_those_A": 3.11, "Voronoi_volume_A3": 16.6, "Bader_charge_e": 0.05, "moment_muB": 0.56}, "top_over_the_lowest_form_eV": {"r²SCAN": 2.7}}, {"hop": 3, "between_forms": ["B", "C"], "atoms_that_move_A": [["Ru", 2.35]], "Ru_at_the_top": {"height_A": 0.0, "neighbours_A": {"Ru": [2.43, 2.43, 2.54, 2.54, 2.72, 2.89]}, "next_atom_beyond_those_A": 3.07, "Voronoi_volume_A3": 17.6, "Bader_charge_e": 0.05, "moment_muB": 0.64}, "top_over_its_two_ends_eV": {"r²SCAN": [1.9, 1.61]}, "top_over_the_lowest_form_eV": {"r²SCAN": 2.7}}, {"hop": 4, "between_forms": ["D", "E"], "atoms_that_move_A": [["Pb", 2.8]], "Pb_at_the_top": {"height_A": 1.77, "neighbours_A": {"Ru": [2.49, 2.49, 2.5, 2.5]}, "next_atom_beyond_those_A": 3.0, "Voronoi_volume_A3": 18.3, "Bader_charge_e": 0.45}, "top_over_its_two_ends_eV": {"r²SCAN": [1.86, 1.47]}, "top_over_the_lowest_form_eV": {"r²SCAN": 3.49}}, {"hop": 5, "between_forms": ["one that isn't listed", "one that isn't listed"], "atoms_that_move_A": [["Ru", 2.47]], "Ru_at_the_top": {"height_A": 0.66, "neighbours_A": {"Ru": [2.41, 2.44, 2.45, 2.48]}, "next_atom_beyond_those_A": 2.82, "Voronoi_volume_A3": 16.3, "Bader_charge_e": 0.04}, "top_over_the_lowest_form_eV": {"r²SCAN": 3.52}}, {"hop": 6, "between_forms": ["F", "G"], "atoms_that_move_A": [["Ru", 2.58]], "Ru_at_the_top": {"height_A": 0.09, "neighbours_A": {"Ru": [2.54, 2.56, 2.62, 2.63, 2.64, 2.7]}, "next_atom_beyond_those_A": 3.11, "Voronoi_volume_A3": 18.7, "Bader_charge_e": 0.14, "moment_muB": 1.06}, "top_over_its_two_ends_eV": {"r²SCAN": [1.4, 1.04]}, "top_over_the_lowest_form_eV": {"r²SCAN": 3.54}}, {"hop": 7, "between_forms": ["one that isn't listed", "G"], "atoms_that_move_A": [["Ru", 2.97]], "Ru_at_the_top": {"height_A": 1.0, "neighbours_A": {"Ru": [2.4, 2.41, 2.47, 2.59, 2.71, 2.83, 2.83]}, "next_atom_beyond_those_A": 3.17, "Voronoi_volume_A3": 17.3, "Bader_charge_e": 0.05}, "top_over_the_lowest_form_eV": {"r²SCAN": 3.56}}], "lowest_route_along_[1-210]": {"hops_in_a_repeat": 7, "repeat_A": {"[1-210]": 2.7, "[10-1-1]": 0.0}, "highest_hop": 3, "migration_barrier_eV": {"r²SCAN": 2.7, "PBEsol": 2.84, "RPBE": 2.49}}, "lowest_route_along_[10-1-1]": {"hops_in_a_repeat": 12, "repeat_A": {"[1-210]": 0.0, "[10-1-1]": 6.33}, "highest_hop": 7, "migration_barrier_eV": {"r²SCAN": 3.56, "PBEsol": 3.75, "RPBE": 3.32}}}, {"defect": "Pb as an interstitial, or on a site beside an interstitial Ru atom", "not_calculated": "The learned potential put this defect's forms, and any routes that it found, over 1 eV above another's."}], "result": {"in the perfect crystal": {"carried_in_r²SCAN_by": "Pb in place of Ru, with one Ru vacancy", "activation_energy_eV": {"r²SCAN": 4.58, "PBEsol": 4.86, "RPBE": 4.25}}, "along [1-210]": {"carried_in_r²SCAN_by": "Pb in place of Ru, with one Ru vacancy", "activation_energy_eV": {"r²SCAN": 3.44, "PBEsol": 3.72, "RPBE": 3.21}}, "along [10-1-1]": {"carried_in_r²SCAN_by": "Pb in place of Ru, with one Ru vacancy", "activation_energy_eV": {"r²SCAN": 4.3, "PBEsol": 4.63, "RPBE": 4.04}}, "segregation_energy_eV_negative_if_bound": {"r²SCAN": -0.81, "PBEsol": -0.85, "RPBE": -0.8}, "easiest_top_over_the_lowest_state_in_the_perfect_crystal_eV": {"r²SCAN": 2.63, "PBEsol": 2.87, "RPBE": 2.41}, "easiest_direction_less_the_perfect_crystal_eV": {"r²SCAN": -1.13, "PBEsol": -1.14, "RPBE": -1.04}, "agreement": "The methods agree on the sign. In r²SCAN, PBEsol and RPBE the activation energy is lower along the boundary. They span 0.10 eV, or 9% of the largest.", "with_the_segregation_energy_counted": {"about": "That difference plus the segregation energy is the change in the activation energy of the flux of Pb, while it's dilute and in equilibrium with the perfect crystal. A strongly bound one soon fills its sites, and then gains less.", "easiest_direction_less_the_perfect_crystal_eV": {"r²SCAN": -1.95, "PBEsol": -1.99, "RPBE": -1.84}, "agreement": "The methods agree on the sign. In r²SCAN, PBEsol and RPBE that flux has a lower activation energy along the boundary. They span 0.15 eV, or 8% of the largest."}, "log10_rates": {"about": "The common logarithm of (kT/h) exp(−E/kT), per second, with that activation energy as E. The prefactor is assumed, and entropies and correlation are left out, so it may be off by a few powers of ten.", "at_100_C": {"easiest direction": {"r²SCAN": -33.6, "PBEsol": -37.4, "RPBE": -30.5, "spread": 6.9}, "perfect crystal": {"r²SCAN": -49.0, "PBEsol": -52.7, "RPBE": -44.5, "spread": 8.2}}, "at_400_C": {"easiest direction": {"r²SCAN": -12.6, "PBEsol": -14.7, "RPBE": -10.9, "spread": 3.8}, "perfect crystal": {"r²SCAN": -21.1, "PBEsol": -23.2, "RPBE": -18.7, "spread": 4.5}}}}, "structures": {"of": "Pb in place of Ru, with one Ru vacancy, at the boundary, relaxed in r²SCAN", "cell_A": [[5.4082, 6.3328, 0.0], [-5.4082, 6.3328, 0.0], [0.0, 0.0, 25.3881]], "boundary_at_z_A": 12.69, "symbols": "Ru Ru Ru Ru Ru Ru Ru Ru Ru Ru Ru Ru Ru Ru Ru Ru Ru Ru Ru Ru Ru Ru Ru Ru Ru Ru Ru Ru Ru Ru Ru Ru Ru Ru Ru Ru Ru Ru Ru Ru Ru Ru Ru Ru Ru Ru Ru Ru Ru Ru Ru Ru Ru Ru Ru Ru Ru Ru Ru Ru Ru Ru Ru Ru Ru Ru Ru Ru Ru Ru Ru Ru Ru Ru Ru Ru Ru Ru Ru Ru Ru Ru Ru Ru Ru Ru Ru Ru Ru Ru Ru Ru Ru Ru Ru Ru Ru Ru Ru Ru Ru Ru Ru Ru Ru Ru Ru Ru Ru Ru Ru Ru Ru Ru Ru Ru Ru Ru Ru Ru Ru Ru Ru Ru Ru Ru Pb", "lowest_form_A": [[-2.7, 10.18, 0.0], [-2.7, 7.59, 0.0], [-1.35, 12.03, 1.31], [-1.35, 9.3, 1.95], [-1.35, 9.3, 23.44], [-1.35, 12.03, 24.08], [0.0, 3.85, 0.0], [0.0, 1.26, 0.0], [1.35, 5.7, 1.31], [1.35, 2.97, 1.95], [1.35, 2.97, 23.44], [1.35, 5.7, 24.08], [0.0, 10.18, 0.0], [0.0, 7.59, 0.0], [1.35, 12.03, 1.31], [1.35, 9.3, 1.95], [1.35, 9.3, 23.44], [1.35, 12.03, 24.08], [2.7, 10.18, 0.0], [2.7, 7.59, 0.0], [4.06, 12.03, 1.31], [4.06, 9.3, 1.95], [4.06, 9.3, 23.44], [4.06, 12.03, 24.08], [-2.7, 7.3, 2.93], [-2.7, 11.06, 3.45], [-1.35, 9.06, 4.54], [-1.35, 6.48, 5.02], [-2.7, 10.78, 6.09], [-2.7, 8.19, 6.63], [-1.34, 12.52, 7.65], [-1.35, 9.93, 8.17], [-2.7, 7.93, 9.28], [-2.7, 11.69, 9.71], [-1.37, 9.63, 10.75], [-1.36, 6.99, 11.38], [-1.36, 6.99, 14.0], [-1.37, 9.63, 14.64], [-2.7, 11.69, 15.68], [-2.7, 7.93, 16.11], [-1.35, 9.93, 17.22], [-1.34, 12.52, 17.73], [-2.7, 8.19, 18.76], [-2.7, 10.78, 19.3], [-1.35, 6.48, 20.36], [-1.35, 9.06, 20.85], [-2.7, 11.05, 21.94], [-2.7, 7.3, 22.46], [0.0, 0.97, 2.92], [0.0, 4.72, 3.45], [1.35, 2.73, 4.54], [1.35, 0.14, 5.02], [-0.0, 4.46, 6.08], [0.0, 1.86, 6.63], [1.34, 6.19, 7.66], [1.35, 3.6, 8.17], [0.01, 1.6, 9.25], [0.0, 5.36, 9.81], [1.37, 3.3, 10.75], [1.37, 0.66, 11.38], [-0.03, 2.48, 12.7], [-0.04, 5.05, 12.69], [1.37, 0.66, 14.0], [1.37, 3.3, 14.64], [0.0, 5.36, 15.58], [0.01, 1.6, 16.13], [1.35, 3.6, 17.22], [1.34, 6.19, 17.73], [0.0, 1.86, 18.76], [-0.0, 4.46, 19.31], [1.35, 0.14, 20.36], [1.35, 2.73, 20.85], [0.0, 4.72, 21.94], [0.0, 0.97, 22.47], [0.0, 7.3, 2.92], [0.0, 11.05, 3.45], [1.35, 9.07, 4.53], [1.35, 6.48, 5.02], [0.0, 10.8, 6.08], [0.0, 8.19, 6.63], [1.35, 12.52, 7.67], [1.35, 9.93, 8.16], [-0.01, 7.93, 9.25], [-0.0, 11.69, 9.81], [1.36, 9.7, 10.74], [1.35, 7.05, 11.31], [0.03, 8.81, 12.69], [0.04, 11.39, 12.69], [1.35, 7.04, 14.08], [1.36, 9.7, 14.65], [0.0, 11.69, 15.58], [-0.01, 7.93, 16.13], [1.35, 9.93, 17.23], [1.35, 12.52, 17.72], [0.0, 8.19, 18.76], [0.0, 10.8, 19.31], [1.35, 6.48, 20.37], [1.35, 9.07, 20.86], [0.0, 11.06, 21.94], [0.0, 7.3, 22.47], [2.7, 7.3, 2.92], [2.7, 11.06, 3.44], [4.06, 9.07, 4.53], [4.06, 6.48, 5.02], [2.7, 10.79, 6.08], [2.7, 8.19, 6.62], [4.06, 12.51, 7.67], [4.06, 9.93, 8.16], [2.71, 7.92, 9.23], [2.71, 11.69, 9.79], [4.05, 9.7, 10.74], [4.07, 7.05, 11.31], [2.7, 8.83, 12.69], [2.71, 11.45, 12.69], [4.07, 7.05, 14.08], [4.05, 9.7, 14.65], [2.7, 11.69, 15.6], [2.7, 7.92, 16.16], [4.06, 9.93, 17.23], [4.06, 12.52, 17.72], [2.7, 8.19, 18.77], [2.7, 10.79, 19.3], [4.06, 6.48, 20.37], [4.06, 9.07, 20.86], [2.7, 11.05, 21.94], [2.7, 7.3, 22.47], [-2.7, 11.18, 12.69]], "top_of_the_easiest_route_A": [[-2.7, 10.18, 0.0], [-2.7, 7.59, 0.0], [-1.35, 12.03, 1.31], [-1.35, 9.3, 1.95], [-1.35, 9.3, 23.44], [-1.35, 12.03, 24.08], [0.0, 3.85, 0.0], [0.0, 1.26, 0.0], [1.35, 5.7, 1.31], [1.35, 2.97, 1.95], [1.35, 2.97, 23.44], [1.35, 5.7, 24.08], [0.0, 10.18, 0.0], [0.0, 7.59, 0.0], [1.35, 12.03, 1.31], [1.35, 9.3, 1.95], [1.35, 9.3, 23.44], [1.35, 12.03, 24.08], [2.7, 10.18, 0.0], [2.7, 7.59, 0.0], [4.06, 12.03, 1.31], [4.06, 9.3, 1.95], [4.06, 9.3, 23.44], [4.06, 12.03, 24.08], [-2.7, 7.3, 2.92], [-2.7, 11.05, 3.44], [-1.35, 9.07, 4.52], [-1.35, 6.48, 5.01], [-2.7, 10.8, 6.05], [-2.7, 8.19, 6.61], [-1.35, 12.52, 7.63], [-1.35, 9.93, 8.13], [-2.69, 7.92, 9.24], [-2.7, 11.7, 9.73], [-1.34, 9.66, 10.7], [-1.31, 6.97, 11.35], [-2.72, 8.78, 12.69], [-1.31, 6.97, 14.04], [-1.34, 9.66, 14.69], [-2.7, 11.7, 15.66], [-2.69, 7.92, 16.15], [-1.35, 9.93, 17.26], [-1.35, 12.52, 17.76], [-2.7, 8.19, 18.78], [-2.7, 10.8, 19.33], [-1.35, 6.48, 20.38], [-1.35, 9.07, 20.87], [-2.7, 11.06, 21.95], [-2.7, 7.3, 22.47], [0.0, 0.97, 2.91], [0.0, 4.72, 3.43], [1.35, 2.73, 4.52], [1.35, 0.15, 5.0], [0.0, 4.46, 6.05], [0.0, 1.86, 6.6], [1.35, 6.18, 7.64], [1.36, 3.6, 8.12], [0.02, 1.59, 9.24], [0.01, 5.35, 9.74], [1.33, 3.28, 10.66], [1.35, 0.64, 11.37], [-0.16, 3.59, 12.69], [1.35, 0.64, 14.02], [1.33, 3.27, 14.72], [0.01, 5.35, 15.64], [0.02, 1.58, 16.14], [1.36, 3.59, 17.26], [1.35, 6.18, 17.75], [0.0, 1.86, 18.79], [0.0, 4.46, 19.34], [1.35, 0.15, 20.38], [1.36, 2.73, 20.87], [0.0, 4.72, 21.96], [-0.0, 0.97, 22.47], [-0.0, 7.3, 2.91], [0.0, 11.06, 3.44], [1.35, 9.07, 4.51], [1.35, 6.48, 5.0], [0.0, 10.79, 6.06], [0.0, 8.19, 6.6], [1.35, 12.51, 7.65], [1.35, 9.93, 8.14], [-0.02, 7.93, 9.21], [-0.01, 11.68, 9.76], [1.34, 9.7, 10.73], [1.32, 7.13, 11.26], [-0.02, 8.83, 12.69], [0.07, 11.41, 12.69], [1.32, 7.13, 14.13], [1.34, 9.7, 14.66], [-0.01, 11.68, 15.62], [-0.02, 7.93, 16.17], [1.35, 9.93, 17.25], [1.35, 12.51, 17.74], [0.0, 8.19, 18.78], [0.0, 10.79, 19.33], [1.35, 6.48, 20.38], [1.35, 9.07, 20.88], [0.0, 11.06, 21.95], [-0.0, 7.3, 22.48], [2.7, 7.3, 2.91], [2.71, 11.06, 3.43], [4.06, 9.07, 4.52], [4.06, 6.48, 5.0], [2.7, 10.79, 6.06], [2.7, 8.19, 6.6], [4.06, 12.51, 7.65], [4.06, 9.93, 8.09], [2.71, 7.91, 9.21], [2.69, 11.7, 9.79], [4.02, 9.69, 10.61], [4.12, 7.09, 11.32], [2.74, 8.86, 12.69], [2.78, 11.42, 12.7], [4.12, 7.09, 14.06], [4.02, 9.69, 14.77], [2.69, 11.69, 15.6], [2.71, 7.92, 16.17], [4.06, 9.93, 17.29], [4.06, 12.51, 17.74], [2.7, 8.19, 18.79], [2.7, 10.79, 19.33], [4.06, 6.48, 20.38], [4.06, 9.07, 20.87], [2.71, 11.06, 21.95], [2.7, 7.3, 22.48], [-2.88, 11.44, 12.69]]}, "run_times": ["search for forms and paths on the learned potential PET-MAD, 14 runs (95 to 128 atoms): 2 to 4,351 s each on 8 vCPUs (AMD EPYC, Intel Xeon).", "search for forms and paths on the learned potential PET-MAD, 2 runs (127 to 129 atoms): 1,474 to 6,662 s each on 16 vCPUs (AMD EPYC).", "force constants on the learned potential PET-MAD, from which DFT's optimiser starts, 9 runs (127 to 128 atoms): 37 to 153 s each on 8 vCPUs (AMD EPYC, Intel Xeon).", "r²SCAN relaxations of forms, paths and saddles in the DFT code, 11 runs (127 to 128 atoms): 22 to 102 s each on one H100.", "r²SCAN single point, with a search for lower electronic states, in the DFT code, 15 runs (127 to 128 atoms): 42 to 59 s each on one H100.", "PBEsol stresses of the perfect crystal, for its lattice, in the DFT code (2 atoms): 13 s on 16 vCPUs (AMD EPYC).", "PBEsol single point, with a search for lower electronic states, in the DFT code, 6 runs (127 to 128 atoms): 20 to 29 s each on one H100.", "RPBE stresses of the perfect crystal, for its lattice, in the DFT code (2 atoms): 13 s on 16 vCPUs (AMD EPYC).", "RPBE single point, with a search for lower electronic states, in the DFT code, 6 runs (127 to 128 atoms): 22 to 48 s each on one H100.", "r²SCAN single point, with a search for lower electronic states, in the DFT code (128 atoms): 682 s on 16 vCPUs (AMD EPYC).", "PBEsol single point, with a search for lower electronic states, in the DFT code (128 atoms): 284 s on 16 vCPUs (AMD EPYC).", "RPBE single point, with a search for lower electronic states, in the DFT code (128 atoms): 331 s on 16 vCPUs (AMD EPYC).", "r²SCAN relaxations of forms, paths and saddles in the DFT code, 7 runs (95 to 96 atoms): 188 to 616 s each on 8 vCPUs (AMD EPYC 9755).", "r²SCAN single point, with a search for lower electronic states, in the DFT code, 7 runs (95 to 96 atoms): 676 to 1,404 s each on 8 vCPUs (AMD EPYC, AMD EPYC 9755).", "PBEsol single point, with a search for lower electronic states, in the DFT code, 4 runs (95 to 96 atoms): 238 to 520 s each on 8 vCPUs (AMD EPYC, AMD EPYC 9755).", "RPBE single point, with a search for lower electronic states, in the DFT code, 4 runs (95 to 96 atoms): 251 to 583 s each on 8 vCPUs (AMD EPYC, AMD EPYC 9755)."]}